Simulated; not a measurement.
{"formula": "ScW6Mo5", "space_group": "Immm", "property": "optical response and colour of a metal", "method": {"name": "r²SCAN", "program": "dft", "known_error": "In our tests on 21 metals, its reflectance near 633 nm missed the measured one by 4 percentage points in the median, but by 19 to 28 in copper, TiN and AuAl₂, and in an earlier test by 38 in VN."}, "notes": ["The spectrum is that of independent particles, without local fields or spin–orbit coupling. The free electrons' damping isn't calculated, but taken as 0.1 eV. The transitions between bands are smeared by 0.1 eV, and their lifetimes, which would smooth peaks and dips, are left out.", "A reflectance is a flat surface's at normal incidence, and the colour is that of its mirror reflection in daylight. They and ε are means over polarisations. The film is free-standing and has that mean ε, and the sunlight is AM1.5G. The sphere is far smaller than the wavelength, and a value for a range is a mean over photon energy.", "The lowest plasmon is taken as the first energy at which ε₁ rises through zero with an ε₂ under 2, or under 5 if that zero is sharp. The strongest peak of energy loss can lie far higher. Over 8 eV ε₁ often grazes zero, so the plasmon can be many eV wide, and another zero could have counted. Its energy hasn't been tested against measurement."], "structure": {"cell": {"a": 4.496, "b": 6.352, "c": 13.442}, "sites": [["Sc", "2a", 0, 0, 0], ["W", "4h", 0, 0.2437, 0.5], ["W", "8l", 0, 0.2536, 0.1698], ["Mo", "2d", 0.5, 0, 0.5], ["Mo", "4i", 0, 0, 0.3335], ["Mo", "4j", 0.5, 0, 0.1663]], "relaxed_in": "r²SCAN", "starting_structure": "a calculated one from the Alexandria database"}, "values": {"unscreened_plasma_energy_of_free_electrons_eV": 5.73, "least_unscreened_plasma_energy_over_polarisations_eV": 5.56, "polarisation_of_plasmon_and_onset": "none, as they are those of the mean ε", "lowest_plasmon_eV": 15.38, "interband_onset_eV": null, "reflectance_percent": {"450 nm": 54, "550 nm": 57, "633 nm": 59, "650 nm": 59}, "permittivity_at_633_nm": {"ε1": -1.3, "ε2": 26}, "interband_ε2": {"0.5 eV": 94, "0.75 eV": 49, "1 eV": 42, "1.25 eV": 37, "1.5 eV": 33, "2 eV": 26, "3 eV": 22, "5 eV": 21}, "plasmonic_quality_−ε1/ε2_at_633_nm": 0.05, "colour_CIELAB": {"L*": 80, "a*": 1, "b*": 2, "C*": 2}, "sunlight_absorbed_by_an_opaque_piece_percent": 35, "daylight_through_a_10_nm_film_percent": 17, "width_of_hyperbolic_range_eV": 0.0, "absorption_of_a_small_sphere_in_water_um2_per_um3": {"400 to 700 nm": 11, "700 to 1350 nm": 3.9}, "mean_interband_ε2_from_800_to_2500_nm": 46}, "ground_state": {"method": "r²SCAN", "program": "dft", "energy_above_hull_meV_per_atom": 67, "magnetic_order": "none"}, "notes_on_the_results": {"notes": ["The free electrons' plasma energy is 5.73 eV (5.8 along a, 5.8 along b and 5.6 along c). The mean ε₁ first rises through zero at 2.17 eV, but with an ε₂ of 25 that is too damped to count as a plasmon. The lowest zero that is sharp, or has little loss, is the plasmon at 15.38 eV.", "The mean ε₂ of the transitions between bands is already over 1 at 0.3 eV, the lowest energy that is looked at, so no onset is given. A clear window, in which it stays under 1 just above the plasmon, is looked for only where the plasmon lies under 5 eV.", "At 633 nm, depending on the polarisation, it reflects 56% along a, 60% along b and 60% along c, a contrast of 3 points by the unrounded values.", "The absorption of a small sphere of it in water has no strong, clear peak between 0.5 and 5 eV, but rises to 26 μm² per μm³ by 5 eV. The sphere's plasmon needs ε₁ near −3.5 and a small ε₂.", "From 2.02 eV to 2.63 eV, ε₁ is negative for one polarisation and positive for another, and that is the widest of several such stretches. But to count as hyperbolic it has to be larger in size than ε₂ in both, and no such range is 0.05 eV wide. Within that stretch it comes nearest at 2.25 eV, where ε is 1.7 + 22i along a, −1.9 + 26i along b and 0.95 + 26i along c."]}, "run_times": {"this_property": ["r²SCAN single point with independent-particle optics (12 atoms, 320 k-points, 160-point k-mesh for the optics, 202 bands, k·p interpolation between the k-points): 2.5 min on 4 vCPUs (AMD EPYC)."]}}